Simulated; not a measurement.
{"formula": "Au(O2)F4", "space_group": "P-1", "property": "magnetic ground state among collinear orders", "method": {"name": "r²SCAN+rVV10", "program": "dft", "known_error": "On insulators without a U in our tests, it told rightly whether a magnet has a net moment or is an antiferromagnet in 124 of 135, missed measured ordered moments by 0.4 μB on average, and gave an order to 9 of 22 that really have none. Its competing phases and elements may have used any of our builds. Put on one zero, their energies agreed within 0.13 meV per atom in nine of ten, but about one magnetic run in fifty ended in another state."}, "notes": ["The moments are spins alone, and a site's is that within a sphere whose radius is about 0.4 of its atom's shortest bond.", "A label such as F1 counts that element's sites, in the structure's order.", "The values with spin–orbit coupling rest on a further run, with no atom moved and the spins started along c. All the others leave it out.", "The ground state's two gaps alone don't show whether spin–orbit coupling has inverted the bands.", "Where the moments lie on non-metals, the gap in r²SCAN+rVV10 can be far narrower than a hybrid functional's.", "With spin–orbit coupling a gap in r²SCAN+rVV10 is usually too narrow, unless the bands are inverted, so it needn't be nearer the real one than the gap without."], "caution": "Some of these results are doubtful; see the notes after them.", "structure": {"cell": {"a": 4.012, "b": 4.083, "c": 6.259, "alpha": 78.33, "beta": 83.76, "gamma": 87.34}, "sites": [["Au", "1a", 0, 0, 0], ["O", "2i", 0.38, 0.4298, 0.4987], ["F", "2i", 0.1238, 0.5818, 0.1789], ["F", "2i", 0.3712, 0.9638, 0.7839]], "relaxed_in": "r²SCAN+rVV10", "starting_structure": "a calculated one from the Alexandria database"}, "values": {"magnetic_order": "ferromagnetic", "kind_of_order_is_decided_in_this_method": false, "net_moment_μB_per_formula_unit": 1.0, "magnetisation_T": 0.12, "site_moments_μB": {"Au": -0.05, "O": 0.33, "F1": -0.03, "F2": -0.03}, "with_spin_orbit": {"sizes_of_spin_moments_μB": {"O": 0.34}, "net_spin_moment_μB_per_formula_unit": 1.04}, "without_it_on_the_same_k_points": {"sizes_of_spin_moments_μB": {"O": 0.33}, "net_spin_moment_μB_per_formula_unit": 1.0}, "list_of_orders": [{"order": "parallel spins", "energy_meV_per_magnetic_atom": 0}, {"order": "spins opposed in none of the O–O pairs at 3.08 Å, all at 3.59 Å and all at 6.13 Å", "energy_meV_per_magnetic_atom": 0.1}, {"order": "spins opposed in all of the O–O pairs at 3.08 Å, none at 3.59 Å and all at 6.13 Å", "energy_meV_per_magnetic_atom": 0.4}, {"order": "spins opposed in all of the O–O pairs at 3.08 Å, all at 3.59 Å and none at 6.13 Å", "energy_meV_per_magnetic_atom": 0.5}]}, "ground_state": {"method": "r²SCAN+rVV10", "program": "dft", "energy_above_hull_meV_per_atom": 10}, "notes_on_the_results": {"notes": ["A second start reached a lower form with another magnetic state, so the kind of order isn't decided.", "By their coarse meshes of k-points, the list's energies can be several meV off.", "The lowest orders that were compared lie within 1 meV per magnetic atom of each other, so in this method the crystal would order only below about 10 K, if at all, unless other pairs of spins couple more strongly.", "Started from a learned potential's guess instead, DFT relaxes the crystal into another form, with space group P-1 and 13.50 Å³ per atom, which is 6 meV per atom lower, and which the energy above the hull doesn't count. That form is antiferromagnetic, with moments of up to 0.32 μB within atomic spheres.", "The magnetic order is undecided, since the lowest states are too close to rank with confidence. One of them has opposed spins and no net moment, and the values are for another.", "This is the lowest state found from 13 collinear starts. The list's distances and energies, per O, are from rougher runs with fewer k-points, on the structure relaxed from parallel spins. With the full k-points, and relaxed only where that promised a gain, the best other state lies 0.1 meV per O higher. The gap depends on the order: in r²SCAN+rVV10 and on the same k-points, another state, with opposed spins and no net moment, has a gap that is 0.09 eV wider. In the rougher runs, an opposed order at +0.7 meV per O has a gap in r²SCAN+rVV10 that is 0.20 eV wider than parallel spins'. The list leaves out further states, from +0.6 up."]}}